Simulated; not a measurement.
{"material": "amorphous Al₃₆Si₃₀Hf₂₇Ti₇ oxide", "family": "amorphous high-κ oxides", "design": {"base": "Al", "second": "Hf", "second_percent": 27, "third": "Ti", "third_percent": 7, "fourth": "Si", "fourth_percent": 30, "nitrogen": 0}, "nominal_atomic_percent": {"Al": 12.77, "Hf": 9.57, "O": 64.54, "Si": 10.64, "Ti": 2.48}, "method": "One cell of this glass, which learned potentials quenched from the melt and DFT then relaxed. One cell's values scatter about the glass's. Springs kept the hot anions from pairing. So fast a quench leaves more disorder than a real glass has, and the composition may really crystallise or unmix. VASP then calculated the cells in r²SCAN+rVV10 at one k-point, without spin. A cell counts as relaxed if no force is over 0.15 eV/Å. A learned potential proposes how the ions follow a strain or a field, and directions in which it slides are pinned. That can leave one cell's modulus a fifth too high. The moduli are Voigt's averages, an upper bound. Neighbours are counted within 1.32 times the cation's usual distance to its three nearest anions, and their means are over the cations. The mean bond length averages each kind of bond's median. The formation energy is from the elements' crystals and molecules, whose runs had their own cutoff and k-meshes, with no correction. The electrons' responses are plain r²SCAN's. The spectrum is of independent electrons on a finer mesh, with the empty bands raised by HSE06's shift. Tauc's line is fitted where α is 30,000 to 200,000 per cm, and no gap is given where it ends well below the cells' lowest transitions. The index is at 633 nm, from ε∞ in a finite field, with that spectrum's dispersion.", "check_against_measurements": {"summary": "Against measurements on dense films and bulk glasses of oxides and oxynitrides, this method's mean error, and its root-mean-square error in a change, were: density 1% low and 5% (45 cases); Young's modulus 18% low and 21% (29 cases); index 1% high and 3% (34 cases); dielectric constant κ 3% low and 37% (76 cases); Tauc gap 13% low and 23% (31 cases, and 1 with no value). Over amorphous materials of all sorts, they were 1% high and 2% for 50 bond lengths, and 1% high and 13% for 53 coordination numbers. No formation energy or thermal conductivity was compared.", "properties": {"density": {"bar": "met", "least_change_taken_as_resolved": "12%"}, "Young's modulus": {"bar": "missed, with an error in a change of 21% (23% among films), against a bar of 11% and 64% for predicting no change", "least_change_taken_as_resolved": "26%"}, "refractive index": {"bar": "missed, with an error in a change of 4.1% among films, against a bar of 3.5% and 19% for predicting no change", "least_change_taken_as_resolved": "7%"}, "dielectric constant κ": {"bar": "missed, with an error in a change of 37% (45% among films), against a bar of 15% and 90% for predicting no change", "least_change_taken_as_resolved": "57%"}, "Tauc gap": {"bar": "missed, with an error in a change of 23%, against a bar of 9% and 39% for predicting no change", "least_change_taken_as_resolved": "26%"}, "mean bond length": {"bar": "missed, with an error in a change of 2.7% among films, against a bar of 2% and 22% for predicting no change", "least_change_taken_as_resolved": "4%"}, "mean coordination number": {"bar": "missed, with an error in a change of 13% (15% among films), against a bar of 10% and 69% for predicting no change", "least_change_taken_as_resolved": "17%"}}}, "atoms_in_the_cell": {"Al": 12, "Hf": 10, "O": 64, "Si": 11, "Ti": 2}, "density_g_per_cm3": 4.568, "youngs_modulus_gpa": 111.469, "mean_coordination": 4.743, "mean_bond_length_angstrom": 1.87, "formation_energy_ev_per_atom": -3.249, "static_dielectric_constant": 8.41, "refractive_index": 1.742, "tauc_gap_ev": 4.582, "bulk_modulus_gpa": 73.167, "shear_modulus_gpa": 44.728, "electronic_dielectric_constant": 2.97, "hse06_gap_between_levels_at_gamma_ev": 4.286, "failures": [], "structure_from_the_learned_potential": {"cubic_cell_side_angstrom": 10.882, "positions_angstrom": {"Al": [[4.429, 3.199, 2.318], [10.546, 4.814, 1.35], [8.194, 1.347, 0.57], [10.636, 9.291, 7.38], [10.689, 5.238, 4.472], [8.462, 6.712, 0.62], [0.897, 0.877, 8.896], [4.46, 8.153, 6.954], [7.729, 3.948, 2.298], [8.814, 0.527, 8.624], [7.533, 8.728, 7.496], [1.513, 10.027, 5.272]], "Hf": [[4.327, 6.311, 3.952], [2.671, 3.172, 10.594], [0.293, 8.065, 0.034], [6.036, 5.785, 7.706], [5.534, 5.457, 0.491], [5.497, 8.344, 1.582], [10.42, 2.022, 6.198], [2.409, 6.079, 1.016], [6.537, 0.809, 6.638], [8.968, 10.282, 4.973]], "O": [[10.64, 4.185, 3.042], [4.385, 0.313, 9.684], [5.665, 6.453, 2.568], [6.09, 5.091, 9.543], [10.844, 10.703, 5.898], [0.343, 1.235, 1.984], [9.827, 5.697, 7.628], [1.55, 9.139, 3.819], [1.142, 6.16, 5.028], [0.389, 10.027, 0.233], [7.564, 4.161, 3.999], [9.06, 8.967, 6.577], [3.004, 2.773, 8.678], [0.343, 6.413, 1.299], [1.86, 7.299, 9.88], [1.066, 4.073, 0.549], [9.511, 9.343, 3.41], [8.624, 10.788, 1.399], [2.22, 0.001, 8.16], [7.549, 4.776, 6.705], [3.25, 2.285, 3.302], [9.322, 1.347, 4.335], [9.621, 6.325, 10.219], [6.156, 7.851, 6.89], [6.811, 7.086, 0.379], [7.903, 7.25, 8.445], [2.659, 0.423, 5.186], [5.089, 10.182, 1.002], [1.527, 1.332, 10.549], [0.869, 2.235, 4.575], [4.172, 6.962, 8.278], [3.356, 7.537, 5.678], [9.295, 6.168, 5.032], [4.201, 6.983, 0.487], [2.718, 5.92, 2.922], [10.043, 3.971, 5.758], [4.462, 9.813, 7.357], [2.953, 5.099, 9.787], [8.787, 2.574, 1.843], [7.391, 10.345, 8.251], [4.094, 1.961, 0.802], [2.98, 2.913, 5.95], [6.136, 3.785, 1.593], [8.57, 1.32, 6.973], [1.866, 6.234, 7.496], [7.017, 10.344, 5.362], [4.584, 1.37, 7.369], [7.162, 8.855, 2.498], [5.442, 5.826, 5.612], [1.941, 8.171, 1.358], [6.515, 1.342, 0.158], [4.969, 4.037, 7.288], [9.26, 8.24, 1.023], [10.447, 8.098, 8.737], [8.734, 5.179, 1.452], [10.42, 10.644, 8.508], [3.973, 8.511, 2.983], [0.408, 2.189, 7.869], [4.807, 4.23, 3.809], [9.009, 1.546, 9.956], [1.17, 8.592, 6.45], [2.443, 10.609, 1.813], [6.223, 2.295, 5.484], [3.727, 4.365, 1.103]], "Si": [[2.728, 6.388, 8.86], [2.532, 1.956, 4.681], [9.438, 6.811, 8.701], [3.849, 2.901, 7.314], [9.044, 5.203, 6.288], [1.21, 0.317, 0.952], [8.609, 9.362, 2.057], [2.505, 9.122, 2.54], [5.059, 0.713, 0.237], [1.818, 7.079, 6.115], [3.808, 0.119, 8.213]], "Ti": [[10.283, 2.237, 3.065], [6.156, 4.1, 5.091]]}}, "structure_relaxed_by_dft": {"cubic_cell_side_angstrom": 10.874, "positions_angstrom": {"Al": [[4.427, 3.192, 2.312], [10.529, 4.798, 1.337], [8.195, 1.351, 0.569], [10.633, 9.295, 7.383], [10.679, 5.239, 4.457], [8.453, 6.707, 0.616], [0.891, 0.882, 8.898], [4.465, 8.147, 6.942], [7.726, 3.941, 2.293], [8.804, 0.539, 8.62], [7.53, 8.724, 7.495], [1.514, 10.03, 5.281]], "Hf": [[4.317, 6.301, 3.948], [2.669, 3.17, 10.592], [0.292, 8.054, 0.039], [6.037, 5.784, 7.701], [5.532, 5.446, 0.496], [5.494, 8.326, 1.571], [10.404, 2.025, 6.202], [2.404, 6.069, 1.019], [6.526, 0.803, 6.641], [8.962, 10.271, 4.971]], "O": [[10.621, 4.183, 3.033], [4.386, 0.314, 9.672], [5.661, 6.439, 2.558], [6.095, 5.091, 9.538], [10.837, 10.705, 5.904], [0.336, 1.215, 1.991], [9.829, 5.708, 7.605], [1.557, 9.139, 3.831], [1.133, 6.165, 5.023], [0.383, 10.016, 0.229], [7.586, 4.151, 3.994], [9.058, 8.964, 6.585], [2.994, 2.76, 8.676], [0.339, 6.392, 1.288], [1.87, 7.302, 9.882], [1.06, 4.052, 0.559], [9.525, 9.348, 3.399], [8.617, 10.777, 1.386], [2.209, 10.869, 8.162], [7.545, 4.779, 6.7], [3.242, 2.295, 3.298], [9.314, 1.342, 4.337], [9.614, 6.31, 10.21], [6.159, 7.845, 6.882], [6.802, 7.086, 0.373], [7.9, 7.249, 8.446], [2.659, 0.437, 5.195], [5.079, 10.166, 0.995], [1.529, 1.329, 10.548], [0.86, 2.238, 4.571], [4.172, 6.96, 8.272], [3.357, 7.528, 5.675], [9.284, 6.176, 5.011], [4.195, 6.972, 0.483], [2.712, 5.889, 2.926], [10.034, 3.975, 5.739], [4.464, 9.809, 7.349], [2.942, 5.091, 9.78], [8.78, 2.566, 1.839], [7.385, 10.343, 8.247], [4.09, 1.953, 0.806], [2.976, 2.931, 5.944], [6.132, 3.769, 1.595], [8.563, 1.327, 6.971], [1.864, 6.23, 7.492], [7.013, 10.344, 5.354], [4.573, 1.374, 7.361], [7.16, 8.84, 2.496], [5.435, 5.815, 5.605], [1.928, 8.154, 1.37], [6.515, 1.336, 0.156], [4.959, 4.048, 7.303], [9.256, 8.228, 1.02], [10.447, 8.098, 8.739], [8.721, 5.169, 1.44], [10.405, 10.647, 8.506], [3.973, 8.488, 2.981], [0.407, 2.194, 7.868], [4.811, 4.224, 3.799], [9.01, 1.562, 9.949], [1.175, 8.596, 6.455], [2.449, 10.596, 1.809], [6.225, 2.311, 5.502], [3.729, 4.36, 1.095]], "Si": [[2.728, 6.387, 8.856], [2.522, 1.969, 4.68], [9.441, 6.808, 8.693], [3.843, 2.906, 7.313], [9.036, 5.208, 6.27], [1.209, 0.31, 0.952], [8.608, 9.352, 2.052], [2.505, 9.11, 2.545], [5.054, 0.709, 0.234], [1.815, 7.081, 6.111], [3.8, 0.122, 8.205]], "Ti": [[10.278, 2.233, 3.073], [6.164, 4.101, 5.071]]}}, "run_times": ["melt and quench on the learned potential PET-MAD-S 1.6 (with VASP's single points, to correct its pressure), 6 runs (96 to 104 atoms): 5,590 to 8,559 s each on 4 vCPUs (AMD EPYC).", "r²SCAN+rVV10 relaxation in VASP, 6 runs (96 to 104 atoms): 291 to 3,732 s each on 16 vCPUs (AMD EPYC).", "r²SCAN response to a field in VASP, 4 runs (96 to 104 atoms): 1,230 to 1,685 s each on 16 vCPUs (AMD EPYC).", "r²SCAN+rVV10 force constants in VASP, 4 runs (96 to 104 atoms): 607 to 971 s each on 16 vCPUs (AMD EPYC).", "r²SCAN+rVV10 elastic constants in VASP, 6 runs (96 to 104 atoms): 854 to 1,587 s each on 16 vCPUs (AMD EPYC).", "HSE06 levels in VASP, 4 runs (96 to 104 atoms): 132 to 230 s each on 16 vCPUs (AMD EPYC, Intel Xeon).", "r²SCAN optical spectrum in VASP, 4 runs (96 to 104 atoms): 463 to 575 s each on 16 vCPUs (AMD EPYC, Intel Xeon).", "r²SCAN response to a field in VASP (again, by damped steps, as the Born charges had missed their sum rule) (99 atoms): 1,683 s on 16 vCPUs (AMD EPYC)."]}